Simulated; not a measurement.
{"formula": "SiC", "space_group": "P6_3mc", "property": "point defect", "of": {"defect": "B on Si's site", "site": ["Si", "2b", "1/3", "2/3", 0.75]}, "method": {"name": "r²SCAN supercell at one k-point, searched from several starting structures in PBEsol, corrected for its size, and set against HSE06's band edges, with the energies of the states that are stable or nearly so from a larger supercell of 304 atoms", "program": "VASP 6.6.1, with our DFT code for the band edges and the permittivity, and pydefect 0.10.1 for the correction", "known_error": "Twenty-four acceptors' levels were 0.26 eV from measured ones on average, and mostly too deep; formation energies were 0.5 eV off for Schottky and Frenkel pairs, nearly all in halides, and a like calculation of neutral oxygen vacancies was 0.8 eV off; those tests had no larger supercell, with which 21 acceptors' error fell from 0.22 to 0.16 eV."}, "notes": ["Only the nearest neighbours are listed, so longer bonds may be left out. An element's sites are numbered in the order in which the structure lists them. HSE06 often makes so wide a gap too narrow, by a few tenths of an eV or, in the widest, by over 2 eV, so levels may lie further from one edge or both than is given, and one just inside the true gap may be missed. The edges' error also passes into the formation energies of charged states, and of those with a shallow or localised carrier.", "The remaining notes are on the crystal's structure and ground state.", "The gap in r²SCAN is typically 20 to 30% too narrow, by our tests."], "caution": "Some of these results are doubtful; see the notes after them.", "structure": {"cell": {"a": 3.079, "c": 20.137}, "sites": [["Si", "2a", 0, 0, 0], ["Si", "2b", "1/3", "2/3", 0.1249], ["Si", "2b", "1/3", "2/3", 0.3751], ["Si", "2b", "1/3", "2/3", 0.75], ["C", "2a", 0, 0, 0.0938], ["C", "2b", "1/3", "2/3", 0.2186], ["C", "2b", "1/3", "2/3", 0.4688], ["C", "2b", "1/3", "2/3", 0.844]], "relaxed_in": "r²SCAN", "starting_structure": "a measured one from the Crystallography Open Database"}, "values": {"host_band_gap_eV": 2.66, "stable_charges": [0, -1], "further_charges_may_be_stable": true, "transition_levels": [{"charges": "0/-1", "above_valence_band_eV": null, "below_conduction_band_eV": null}], "formation_energy_with_fermi_level_at_valence_band_top_eV": {"0": null, "-1": 2.96}, "formation_energy_with_fermi_level_in_mid_gap_eV": 1.63, "growth_for_these_energies": {"favours_the_defect": "most", "chemical_potentials_from_elements_at_0_K_eV": {"B": -0.16, "Si": -0.6}, "in_equilibrium_with": ["elemental C", "solid B₄C from the Materials Project"]}, "unpaired_electrons": {"0": 1, "-1": 0}}, "ground_state": {"method": "r²SCAN", "program": "our DFT code", "energy_above_hull_meV_per_atom": 0, "magnetic_order": "none"}, "notes_on_the_results": {"notes": ["Charges from +1 to −1 were calculated, in a supercell of 144 atoms whose images lie 9.2 Å apart. There, at one mean-value k-point, away from Γ, VASP relaxed 24 defect structures with PBEsol, and then, with r²SCAN, the best at each charge that the defect held. A relaxation stops, often at its first step in the second functional, once it is predicted to gain under 4 meV more in the first or 8 meV in the second, and that gain is counted. One that runs out of steps may have up to 50 meV left. The size correction (after Kumagai and Oba) uses a static permittivity of 9.8 to 10.1 by axis. Each of three sites of Si had its own search through the charges. The numbers here are for the site Si4, on which the defect costs least in r²SCAN, to within 0.05 eV, at a charge of 0. Of the four sites that Si has, only three were calculated.", "Aligned by the mean electrostatic potential, HSE06's valence-band top lies 0.49 eV below r²SCAN's, and its conduction-band bottom 0.02 eV above r²SCAN's, whose gap is 2.14 eV with the supercell's settings. Unless it is said below, a deep level stays put while those edges move, so its depth changes by that edge's shift.", "With r²SCAN, VASP also relaxed the states that are stable or nearly so in a larger supercell, of 304 atoms whose images lie 13.4 Å apart, and corrected them likewise. That changed their energies by +0.03 eV at +1, +0.02 eV at 0 and −0.04 eV at −1. The results include those changes, while the structures, the relaxation that follows a capture and any other state's energy are the first cell's. Counting from the valence-band top, the first cell alone gave (0/−1) at 0.21 eV. Not all of that is settled.", "At a charge of 0 the hole has a wide orbital made of the band's own states, so that hole's energy is counted from the valence-band top, and moves with it from r²SCAN to HSE06. It isn't clear whether one of its orbitals shifts with a band edge from r²SCAN to HSE06, which leaves its acceptor level (between 0.15 and 0.64 eV above the valence-band top) unsettled.", "At a charge of −1, it has 4 C at 1.76 Å, where Si had 4 C at 1.89 Å. At a charge of 0, with one unpaired electron and 35% of the atoms' spin on five C, it has 4 C at 1.74 to 1.82 Å, where Si had 4 C at 1.89 Å.", "At a charge of 0 the defect can capture an electron from the conduction-band bottom, which frees 2.51 eV. Its luminescence isn't settled, since its level (0/−1) turns on whether one of its orbitals moves with a band edge, which is in doubt, so these numbers are only for information. The atoms then move, by 0.5 amu^½ Å in mass-weighted distance, and give 0.18 eV to phonons, so the emission peaks at 2.33 eV. Of that relaxation, 0.05 eV is the correction for the cell's size, mostly for the ions' polarisation beyond it. The motion and its forces are only those within the cell. By the forces that set off that motion, the phonons' mean energy is 100 meV, and so the Huang–Rhys factor is 1.8. That makes the band 0.31 eV wide at half its height in the cold, and 0.32 eV at 300 K. The two states' parabolas cross 7.7 eV up, which is the classical barrier to capture without light. Any error in HSE06's gap passes into these energies.", "The levels on the other sites are only for information, and are from r²SCAN's energies in the first supercell, counted from HSE06's valence-band top. On Si2 it costs 0.01 eV more in mid-gap, and has (0/−1) at 0.18 eV, though not all of that is settled. On Si3 it costs 0.07 eV more in mid-gap, and has (0/−1) at 0.23 eV, though not all of that is settled.", "These numbers aren't settled, and are only for information. With the Fermi level at the valence-band top, the formation energy came out at 2.81 eV at a charge of 0. Counted from the valence-band top, the runs put the level (0/−1) at 0.15 eV.", "With the Fermi level at the valence-band top, the formation energy is 2.95 eV at a charge of +1. By these runs that charge is never stable, and in a larger cell the defect may not keep it.", "The remaining notes are on the crystal's structure and ground state.", "One structure of this formula that might lie lower, SiC (a second form in space group R3m, with 98 atoms in its primitive cell), went uncalculated, so the energy above the hull may be too low."]}, "run_times": {"this_property": ["Our DFT code, r²SCAN single point (16 atoms, 128 k-points): 8 s on 4 vCPUs (AMD EPYC).", "Our DFT code, HSE06 single point (16 atoms, 128 k-points): 29 s on 16 vCPUs (AMD EPYC).", "Our DFT code, r²SCAN single point with band energies (16 atoms, 200 k-points, bands at 4 k-points): 8 s on 4 vCPUs (AMD EPYC).", "Our DFT code, r²SCAN DFPT Γ-point phonons, permittivity and Born charges with their ground state (16 atoms, 128 k-points, further k-points of its own for the field's response): 30 s on 16 vCPUs (AMD EPYC).", "pydefect, finite-size charge corrections, 33 runs: 2 to 5 s each on 4 vCPUs, summing to 1.8 min.", "Its runs, timed or not, include those on the perfect crystal, and any on an element, but not those behind its hull of competing phases."]}}